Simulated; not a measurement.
{"formula": "ScCrCl6", "space_group": "C2", "property": "band gap", "method": {"name": "HSE06, without phonons or spin–orbit coupling", "program": "dft", "known_error": "In our tests on 44 magnetic insulators of 3d metals, HSE06 missed the measured gap, mostly an edge of absorption, by 0.7 eV on average, and was usually too wide."}, "notes": ["The least direct gap is taken within one spin.", "HSE06's band edges were sought on its k-mesh, at points where the ground state's bands lie at or near their edges, and where its own levels pointed to a narrower gap. So a place that symmetry doesn't fix is usually taken from those bands, and is only rough.", "Excitations within a partly filled d shell can absorb light far below this gap.", "Coordinates of k are in the reciprocal axes of the conventional cell.", "The remaining notes are on the crystal's structure and ground state.", "r²SCAN+U+rVV10 can choose the wrong magnetic order, or give one to a crystal that really has none."], "caution": "The crystal's structure or ground state is in some doubt; see the notes after the results.", "structure": {"cell": {"a": 6.162, "b": 10.659, "c": 6.172, "beta": 109.11}, "sites": [["Sc", "2a", 0, 0, 0], ["Cr", "2a", 0, 0.3329, 0], ["Cl", "4c", 0.2224, 0.1741, 0.2378], ["Cl", "4c", 0.2357, 0.3387, 0.7668], ["Cl", "4c", 0.2416, 0.486, 0.2353]], "relaxed_in": "r²SCAN+U+rVV10 (U = 1 eV on Cr)", "starting_structure": "a calculated one from the Open Quantum Materials Database"}, "values": {"band_gap_eV": 4.01, "gap_type": "indirect", "valence_top_at": "zone-boundary point k = (0, 1, 0)", "conduction_bottom_at": "near k = (0.21, 1, 0.34)", "least_direct_gap_eV": 4.14, "least_direct_gap_at": "zone-boundary point k = (0, 1, 0)", "sizes_of_the_largest_moments_within_atomic_spheres_μB": {"Cr": 2.76}}, "ground_state": {"method": "r²SCAN+U+rVV10", "program": "dft", "energy_above_hull_meV_per_atom": 9, "band_gap_eV": 2.82, "magnetic_order": "ferromagnetic", "kind_of_order_is_decided_in_this_method": false}, "notes_on_the_results": {"notes": ["Both edges belong to the majority spin.", "The remaining notes are on the crystal's structure and ground state.", "The magnetic order is undecided, since the lowest states are too close to rank with confidence.", "The gap depends on the order: in r²SCAN+U+rVV10 and on the same k-points, another state, with opposed spins and no net moment, has a gap that is 0.18 eV wider."]}, "run_times": {"this_property": ["HSE06 single point with band energies (8 atoms, 36 k-points, bands at 7 k-points, spin-polarised): 27 s on 16 vCPUs (AMD EPYC)."]}}